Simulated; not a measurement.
{"material": "amorphous SiO₂/largely crystalline HfO₂ with an oxide layer of 75% Sn and 25% Tc", "family": "dipole layers between amorphous silica and largely crystalline hafnia", "design": {"dopant": "Tc", "codopant": "Sn", "share": 75}, "added_cations_1e14_per_cm2": {"Sn": 5.44, "Tc": 1.81}, "method": "Learned potentials made this structure. NEP89 quenched the two films, and PET-MAD relaxed them, and then, with every mass set to 25 u, melted the middle of the stack at 5000 K, held it at 3200 K for 4.5 ps, cooled it to 1400 K in 9 ps and then to 100 K, and relaxed it. r²SCAN at 500 eV (PAW, Γ point, dipole correction) then relaxed it for up to 12 steps, towards 0.12 eV/Å. Atoms tagged 0 stayed where the potentials put them, and those tagged 2 moved as one body. The undoped stacks' and crystalline oxides' values were calculated beforehand in the DFT code, with the same PAW files. A threshold shift is the vacuum step of a blank, which is the same stack with a layer of HfO₂, less this stack's. In trials with Tc alone, no chain of bonds joined the silica to the hafnia in 8 of 11 cells. The shift of such a cell is that of two separate faces with the oxide between them, and not of a bonded gate stack.", "check_against_measurements": "This method missed its check: for six elements, differences between mean shifts were 0.32 V off, where 0.25 was allowed and predicting no change gives 0.44. That supports a large change's direction, and not its size. The other quantities are unchecked. No measured shift was compared for Sn. No measured shift was compared for Tc.", "limits": "There is no silicon channel, gate metal or fixed charge, and the layer was put at the interface by hand. The potentials have no explicit long-range electrostatics. PET-MAD's energies favour large dipoles more than r²SCAN's do, so it probably exaggerates differences between layers. The slab's free faces can set its gap. The melt's height is fixed by an assumed volume for each oxide, which the added thickness mostly repeats.", "note": "This is one small glass. Its step scatters from glass to glass by 0.6 to 1.2 V, depending on the layer, so only the mean of many is a prediction. A state's shares are as the DFT code divides it among the atoms, and another division would give other shares.", "zero_of_the_shifts": "The blank only adds HfO₂ to HfO₂, which should shift nothing, yet its vacuum step lies 0.26 ± 0.05 V from that of the stack with no layer, for an unknown cause. So the zero of these shifts is unsure by about that much, and those from the blank were mostly more negative than the measured ones.", "threshold_shift_of_all_cells_V": {"mean": 0.016, "standard_error": 0.079, "cells": 110, "mean_from_the_stack_with_no_layer": 0.303}, "r2SCAN": {"vacuum_step_hafnia_less_silica_eV": -1.095, "slab_gap_eV": 2.05, "highest_filled_state_shares": {"O": 0.96, "Si": 0.0, "Hf": 0.04, "Sn": 0.0, "Tc": 0.0}, "lowest_empty_state_shares": {"O": 0.5, "Si": 0.0, "Hf": 0.03, "Sn": 0.0, "Tc": 0.48}, "threshold_shift_V": 0.347, "largest_force_left_eV_per_angstrom": 0.028, "dopants": {"Sn": {"effective_coordination_number": 4.8, "oxygen_bond_angstrom": 2.012, "share_of_its_oxygens_on_Si": 0.33, "share_of_its_oxygens_on_Hf": 0.48}, "Tc": {"effective_coordination_number": 3.97, "oxygen_bond_angstrom": 1.714, "share_of_its_oxygens_on_Si": 0.0, "share_of_its_oxygens_on_Hf": 0.62}}, "Si_O_Si_bridges": 42, "oxygens_on_one_Si": 12, "O_O_bonds": 0}, "structure_from_the_learned_potentials": {"cell_angstrom": [10.5, 10.5, 30.0], "elements": "O Si Si O Si Si O O O O O O O O Si Si O Si O O Si O Si O O O O O O O O O Si Si Si Si O Si O O O O O O O O O Si Si Si O O Si O Si Si Si O O Si O Si O O O O O O O O Si O O O O Hf O Hf Hf O O Hf O O Hf O O O O O O O O O Hf O O O O Hf Hf O Hf Hf Hf O O Hf O Hf O O Hf Hf Hf O Hf O Hf Hf O Hf O O O O O O O O O O O O Hf O O Hf O O Hf Hf O O Sn O Sn O O O O Sn Sn O O O O O O O Sn Sn O O O O O O O Tc Tc", "tags": "001111010100100111101010100001111000001110011111100001000101111000001001212112212111211222221112121212211222212222211212111111122121111222211212111111111111111111111111111", "positions_angstrom": [[3.792, 8.636, 7.778], [7.759, 6.128, 6.045], [9.887, 1.066, 9.546], [5.3, 8.424, 10.095], [0.139, 8.646, 9.061], [1.613, 8.531, 11.763], [2.529, 9.743, 5.849], [4.125, 5.344, 9.999], [0.84, 8.974, 7.652], [9.735, 7.308, 9.133], [9.82, 1.981, 8.18], [0.315, 0.647, 6.16], [1.312, 8.474, 10.179], [5.934, 2.507, 5.754], [5.158, 8.145, 8.519], [1.778, 9.715, 17.503], [7.945, 3.198, 11.972], [3.155, 1.361, 9.171], [5.788, 8.889, 12.881], [5.305, 6.587, 8.137], [1.809, 0.783, 11.419], [7.894, 6.068, 7.656], [4.473, 7.888, 13.035], [7.062, 10.428, 5.708], [6.581, 3.117, 9.685], [6.581, 5.103, 5.596], [7.075, 1.338, 7.906], [5.059, 8.904, 5.471], [7.426, 7.683, 5.636], [3.132, 8.338, 12.23], [0.8, 7.995, 15.089], [6.162, 0.71, 10.413], [7.496, 4.045, 10.657], [0.003, 4.905, 6.184], [1.467, 10.311, 6.933], [2.9, 5.617, 5.978], [6.392, 8.9, 7.776], [5.436, 4.038, 6.062], [4.172, 3.885, 12.037], [4.753, 6.414, 12.482], [8.803, 1.294, 10.716], [0.161, 3.307, 6.03], [8.515, 2.015, 5.858], [6.489, 5.178, 11.217], [1.202, 10.037, 12.263], [0.737, 1.383, 10.368], [2.91, 2.839, 9.904], [8.521, 1.705, 12.282], [6.099, 1.664, 9.135], [7.073, 1.446, 6.288], [10.377, 5.223, 7.782], [4.625, 1.343, 8.486], [3.629, 8.592, 6.142], [8.675, 4.876, 9.856], [6.535, 8.962, 6.137], [9.963, 1.967, 6.56], [4.356, 5.309, 8.401], [2.334, 1.996, 12.345], [9.2, 5.596, 5.462], [2.728, 3.346, 11.488], [3.037, 0.316, 10.439], [4.895, 5.212, 11.433], [9.734, 9.976, 9.266], [1.372, 5.433, 5.51], [4.016, 4.548, 5.391], [2.956, 5.472, 7.603], [5.168, 4.098, 7.677], [2.117, 0.875, 8.007], [9.647, 1.77, 13.448], [3.246, 7.139, 5.57], [9.157, 5.873, 8.635], [7.494, 0.437, 12.729], [4.101, 7.507, 24.609], [6.798, 8.496, 16.065], [0.604, 10.322, 24.564], [1.922, 0.584, 20.672], [9.114, 0.628, 19.42], [0.603, 3.702, 23.074], [4.104, 8.953, 23.087], [6.31, 3.026, 17.179], [5.856, 5.117, 22.593], [1.651, 6.431, 18.82], [5.614, 10.351, 18.508], [6.125, 2.109, 19.867], [4.103, 3.701, 23.077], [9.595, 3.742, 19.104], [9.294, 5.554, 12.88], [5.855, 10.366, 22.603], [0.602, 5.067, 24.55], [7.601, 10.321, 24.564], [7.605, 5.068, 24.55], [2.354, 5.115, 22.594], [4.545, 8.779, 20.825], [7.197, 6.667, 20.479], [9.313, 2.316, 20.372], [7.601, 2.263, 24.605], [9.145, 2.822, 16.42], [7.601, 7.508, 24.608], [5.617, 7.616, 18.247], [5.852, 6.363, 24.18], [10.206, 1.568, 15.414], [4.101, 2.261, 24.608], [0.603, 8.955, 23.09], [9.574, 4.604, 17.125], [5.585, 0.002, 20.443], [2.354, 2.587, 22.792], [9.353, 7.84, 22.798], [7.603, 8.954, 23.088], [9.352, 10.367, 22.608], [2.096, 4.242, 16.059], [5.852, 7.84, 22.797], [2.352, 10.368, 22.605], [9.352, 6.362, 24.18], [9.351, 1.12, 24.189], [2.353, 6.363, 24.18], [0.583, 9.424, 20.864], [5.211, 7.005, 20.116], [0.603, 2.263, 24.604], [8.699, 5.432, 20.278], [5.852, 1.116, 24.186], [8.792, 8.522, 18.117], [2.583, 7.4, 15.593], [0.621, 7.405, 12.434], [3.864, 0.973, 20.673], [10.428, 6.424, 19.883], [3.282, 6.439, 19.854], [7.906, 3.678, 21.016], [9.352, 2.588, 22.794], [4.107, 10.319, 24.561], [4.122, 3.854, 15.63], [4.104, 5.067, 24.55], [3.176, 9.262, 16.694], [7.474, 9.387, 20.894], [0.247, 4.639, 15.204], [9.211, 9.287, 19.963], [9.354, 5.115, 22.592], [5.851, 2.588, 22.793], [7.602, 3.702, 23.075], [2.354, 7.841, 22.797], [0.997, 4.74, 17.743], [9.738, 8.631, 16.11], [2.353, 1.118, 24.187], [0.708, 2.157, 20.895], [0.603, 7.508, 24.608], [5.21, 9.488, 16.86], [6.36, 5.614, 16.107], [9.049, 7.438, 12.568], [5.508, 4.844, 19.186], [8.823, 10.47, 15.581], [4.227, 7.914, 14.617], [8.198, 8.392, 11.135], [7.388, 7.06, 17.394], [7.189, 9.923, 14.5], [3.773, 2.852, 18.305], [5.591, 0.214, 15.332], [9.124, 6.619, 16.344], [1.192, 8.197, 17.844], [2.382, 5.687, 14.426], [3.945, 3.662, 20.922], [8.631, 8.459, 14.167], [6.594, 9.516, 11.154], [0.716, 5.342, 13.345], [0.596, 10.297, 16.534], [6.635, 3.359, 14.484], [1.554, 4.433, 11.787], [2.854, 6.121, 17.03], [1.496, 2.383, 15.789], [2.052, 0.143, 18.742], [8.047, 5.42, 18.306], [4.866, 3.281, 19.53], [5.858, 3.954, 15.844]]}, "structure_after_r2SCAN": {"cell_angstrom": [10.5, 10.5, 30.0], "elements": "O Si Si O Si Si O O O O O O O O Si Si O Si O O Si O Si O O O O O O O O O Si Si Si Si O Si O O O O O O O O O Si Si Si O O Si O Si Si Si O O Si O Si O O O O O O O O Si O O O O Hf O Hf Hf O O Hf O O Hf O O O O O O O O O Hf O O O O Hf Hf O Hf Hf Hf O O Hf O Hf O O Hf Hf Hf O Hf O Hf Hf O Hf O O O O O O O O O O O O Hf O O Hf O O Hf Hf O O Sn O Sn O O O O Sn Sn O O O O O O O Sn Sn O O O O O O O Tc Tc", "tags": "001111010100100111101010100001111000001110011111100001000101111000001001212112212111211222221112121212211222212222211212111111122121111222211212111111111111111111111111111", "positions_angstrom": [[3.792, 8.636, 7.778], [7.759, 6.128, 6.045], [9.83, 1.042, 9.522], [5.234, 8.41, 10.09], [0.079, 8.662, 9.024], [1.515, 8.503, 11.707], [2.529, 9.743, 5.849], [4.087, 5.359, 9.991], [0.84, 8.974, 7.652], [9.709, 7.31, 9.133], [9.82, 1.981, 8.18], [0.315, 0.647, 6.16], [1.251, 8.547, 10.129], [5.934, 2.507, 5.754], [5.158, 8.145, 8.519], [1.264, 9.62, 17.25], [7.889, 3.19, 11.931], [3.153, 1.348, 9.169], [5.583, 8.899, 12.831], [5.305, 6.587, 8.137], [1.773, 0.751, 11.419], [7.894, 6.068, 7.656], [4.314, 7.846, 13.013], [7.062, 10.428, 5.708], [6.552, 3.135, 9.662], [6.581, 5.103, 5.596], [7.075, 1.338, 7.906], [5.059, 8.904, 5.471], [7.426, 7.683, 5.636], [3.023, 8.185, 12.1], [0.343, 7.784, 14.925], [6.092, 0.716, 10.386], [7.455, 4.071, 10.637], [0.003, 4.905, 6.184], [1.467, 10.311, 6.933], [2.9, 5.617, 5.978], [6.392, 8.9, 7.776], [5.436, 4.038, 6.062], [4.075, 3.888, 12.009], [4.712, 6.372, 12.534], [8.696, 1.268, 10.638], [0.161, 3.307, 6.03], [8.515, 2.015, 5.858], [6.426, 5.178, 11.205], [1.208, 10.001, 12.284], [0.665, 1.299, 10.38], [2.862, 2.822, 9.872], [8.372, 1.663, 12.188], [6.09, 1.679, 9.122], [7.073, 1.446, 6.288], [10.377, 5.223, 7.782], [4.625, 1.343, 8.486], [3.629, 8.592, 6.142], [8.648, 4.881, 9.844], [6.535, 8.962, 6.137], [9.963, 1.967, 6.56], [4.356, 5.309, 8.401], [2.268, 1.992, 12.319], [9.2, 5.596, 5.462], [2.643, 3.333, 11.446], [3.017, 0.315, 10.442], [4.832, 5.206, 11.432], [9.642, 9.968, 9.187], [1.372, 5.433, 5.51], [4.016, 4.548, 5.391], [2.956, 5.472, 7.603], [5.168, 4.098, 7.677], [2.117, 0.875, 8.007], [9.515, 1.656, 13.324], [3.246, 7.139, 5.57], [9.157, 5.873, 8.635], [7.304, 0.442, 12.638], [3.234, 7.551, 24.171], [6.335, 8.454, 15.765], [-0.264, 10.365, 24.126], [1.111, 0.661, 20.291], [8.262, 0.655, 19.006], [-0.264, 3.745, 22.636], [3.236, 8.997, 22.649], [5.767, 3.052, 16.912], [4.988, 5.16, 22.154], [1.087, 6.387, 18.64], [4.837, 10.416, 18.125], [5.247, 2.225, 19.419], [3.235, 3.744, 22.638], [8.934, 3.737, 18.8], [9.113, 5.56, 12.7], [4.988, 10.41, 22.164], [-0.265, 5.11, 24.111], [6.733, 10.364, 24.125], [6.738, 5.111, 24.111], [1.486, 5.159, 22.155], [3.713, 8.89, 20.392], [6.611, 6.762, 20.133], [8.47, 2.318, 19.996], [6.733, 2.307, 24.167], [8.666, 2.833, 16.124], [6.733, 7.551, 24.17], [5.047, 7.643, 17.905], [4.985, 6.406, 23.741], [9.805, 1.492, 15.315], [3.234, 2.305, 24.169], [-0.264, 8.998, 22.651], [9.104, 4.586, 16.863], [4.72, 0.121, 20.039], [1.486, 2.63, 22.354], [8.486, 7.884, 22.359], [6.736, 8.998, 22.65], [8.484, 10.41, 22.169], [1.746, 4.104, 16.014], [4.985, 7.884, 22.358], [1.485, 10.411, 22.167], [8.485, 6.405, 23.741], [8.484, 1.163, 23.75], [1.485, 6.406, 23.741], [-0.258, 9.482, 20.47], [4.611, 7.152, 19.853], [-0.264, 2.307, 24.166], [8.039, 5.444, 19.941], [4.985, 1.159, 23.748], [8.198, 8.448, 17.848], [2.164, 7.282, 15.399], [0.479, 7.387, 12.303], [3.03, 1.092, 20.363], [9.836, 6.316, 19.616], [2.747, 6.444, 19.653], [7.071, 3.714, 20.579], [8.484, 2.632, 22.355], [3.24, 10.363, 24.123], [3.69, 3.704, 15.204], [3.236, 5.11, 24.111], [2.644, 9.16, 16.468], [6.572, 9.437, 20.484], [-0.036, 4.569, 15.035], [8.37, 9.346, 19.638], [8.486, 5.159, 22.154], [4.984, 2.631, 22.355], [6.734, 3.746, 22.636], [1.486, 7.885, 22.359], [0.491, 4.694, 17.592], [9.283, 8.532, 15.919], [1.485, 1.161, 23.749], [-0.146, 2.184, 20.533], [-0.264, 7.551, 24.17], [4.673, 9.385, 16.522], [5.839, 5.545, 15.681], [8.938, 7.465, 12.498], [4.903, 4.981, 18.863], [8.356, 10.463, 15.513], [3.904, 7.929, 14.565], [8.094, 8.407, 11.049], [6.816, 6.996, 17.058], [6.796, 9.963, 14.381], [3.018, 3.219, 17.758], [5.138, 0.216, 15.11], [8.621, 6.547, 16.072], [0.629, 8.143, 17.647], [2.141, 5.6, 14.261], [3.13, 3.753, 20.441], [8.308, 8.499, 14.007], [6.494, 9.519, 11.129], [0.496, 5.241, 13.203], [0.15, 10.177, 16.209], [6.26, 3.16, 14.214], [1.423, 4.383, 11.668], [2.375, 6.071, 16.884], [1.07, 2.282, 15.783], [1.428, 0.148, 18.421], [7.442, 5.376, 17.957], [4.108, 3.486, 19.074], [5.405, 3.854, 15.477]]}, "run_times": ["melt and quench of 2 cells with the learned potential PET-MAD, 64 runs (171 atoms): 4,347 to 7,940 s each on 4 vCPUs (AMD EPYC).", "r²SCAN relaxation, 126 runs (171 atoms): 133 to 1,594 s each on 16 vCPUs (AMD EPYC, Intel Xeon).", "HSE06 single point, 4 runs (171 atoms): 742 to 1,314 s each on 16 vCPUs (AMD EPYC)."]}